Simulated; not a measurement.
{"formula": "InGaP2", "space_group": "P-4m2", "property": "large polarons", "method": {"name": "r²SCAN, by Fröhlich's model and Feynman's solution of it, from the band masses, the Born charges and the vibrations at Γ", "program": "dft", "known_error": "In our tests on six simple semiconductors and halides, the electrons' coupling lay within 20% of the value that follows from measurements in five (listed by Devreese, arXiv:cond-mat/0004497) and was half of it in CuCl (whose measured phonon we took from memory), and holes, edges of d or f bands and compounds of Pb, Bi or Po weren't tested."}, "notes": ["Spin–orbit coupling is left out. Where the edge is made of the p, d or f levels of In, it can change a mass severalfold, and the other values change with the mass.", "Masses are in electron masses, at the polar phonons' energy from each band edge, and α is the Fröhlich coupling. The model leaves out short-range forces, which can trap a carrier whatever its α.", "The remaining notes are on the crystal's structure and ground state.", "The gap in r²SCAN is typically 20 to 30% too narrow, by our tests."], "caution": "Some of these results are doubtful; see the notes after them.", "structure": {"cell": {"a": 4.002, "c": 5.718}, "sites": [["In", "1a", 0, 0, 0], ["Ga", "1c", 0.5, 0.5, 0.5], ["P", "2g", 0, 0.5, 0.2714]], "relaxed_in": "r²SCAN", "starting_structure": "an ordered model of a disordered alloy, made by putting other elements into a structure from the Materials Project or the Crystallography Open Database and relaxing it with the learned potential PET-OMat"}, "values": {"electron_frohlich_coupling": 0.13, "electron_polaron_binding_meV": 5.8, "electron_polaron_mass_m_e": 0.11, "hole_frohlich_coupling": 0.236, "hole_polaron_binding_meV": 10, "hole_polaron_mass_m_e": 0.37, "mean_longitudinal_polar_phonon_meV": 44}, "ground_state": {"method": "r²SCAN", "program": "dft", "energy_above_hull_meV_per_atom": 29, "magnetic_order": "none"}, "notes_on_the_results": {"notes": ["ε∞ is 9.66 and ε₀ is 12.3, and 1/ε∞ − 1/ε₀, as a mean over directions, is 0.0221. The longitudinal polar modes that screen most lie at about 45 meV.", "Electrons, at Γ: the conductivity mass is 0.11, and α uses ⟨√m⟩² = 0.11. Summed over the polar modes, α is 0.13, and with a mean phonon of 44 meV the length √(ħ/2mω) is 27.8 Å. The polaron is bound by 5.8 meV, and its mass is 0.11.", "Holes, at Γ: the conductivity mass is 0.35, and α uses ⟨√m⟩² = 0.37, over 2 bands. Summed over the polar modes, α is 0.24, and with a mean phonon of 44 meV the length √(ħ/2mω) is 15.3 Å. The polaron is bound by 10.5 meV, and its mass is 0.37. With the band's anisotropy, the coupling is taken to add to the polaron's mass as α = 0.26 would in a round band. By direction and band, the masses run from about 0.085 to 1.8 or more, so one mass stands for them only roughly.", "With so narrow a calculated gap, ε∞ and a light band's mass can be far off, and the polarons' values with them.", "The remaining notes are on the crystal's structure and ground state.", "Another structure of this formula, one from Alexandria in space group I-42d, lies 17 meV per atom below the crystal."]}, "run_times": {"this_property": ["r²SCAN DFPT Γ-point phonons, permittivity and Born charges with their ground state (4 atoms, 256 k-points, 864-point k-mesh for the density and further k-points of its own for the field's response): 58 s on 4 vCPUs (Intel Xeon 6975P-C).", "r²SCAN single point with band energies, 2 runs (4 atoms, 96 k-points): 5 s (bands at 4 k-points) and 7 s (bands at 49 k-points) on 4 vCPUs (AMD EPYC).", "Together these used 4.7 vCPU-minutes."]}}